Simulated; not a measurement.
{"formula": "NbGe2", "space_group": "P6_222", "property": "thermal expansion", "method": {"name": "the quasi-harmonic approximation to first order (Grüneisen's relation), by finite displacements in r²SCAN", "program": "The DFT code for the forces and stresses, with our own scripts for the phonons and their sums", "known_error": "In our test of r²SCAN on 24 metals, mostly elements, the mean coefficient near 300 K was typically 10% from the measured one, and nine in ten were within 27%, while along an axis r²SCAN and PBEsol differed by up to 7 × 10⁻⁶/K in seven metals, and by 17 in a layered one."}, "notes": ["The phonons are frozen waves at one special wavevector, in a supercell of 18 atoms, with the crystal pulled and pushed by up to 0.8%.", "The modes and the stiffness are kept as at 0 K, so above 300 K a real crystal's coefficient usually rises further than these do.", "The full quasi-harmonic approximation, which lets the crystal soften as it swells, is no surer than the first order. Here the full approximation takes each frequency as a straight line in the strain. In our test on seven cubic crystals, a fifth to a third of its rise over the first-order value came from that simplification.", "In our test, a finer set of wavevectors typically moved the Grüneisen parameter of a group of modes by under 0.1, but by up to 0.4, and its mean frequency by up to 6%.", "The listed modes are at the volume of 0 K, and their Grüneisen parameters are for pressure from all sides. A single mode's is less sure than a group's, above all at a low frequency.", "In a metal the axes are much less sure than their mean.", "Left out are defects, melting and other changes of phase, and any anharmonicity beyond the modes' shift with strain.", "A mean coefficient is over the directions, and at one temperature unless a range is named. The bulk moduli are Reuss's bound. Those at 0 and 300 K are the static lattice's at those temperatures' volumes, so they have only the softening that comes from swelling. The modes are grouped by frequency, and their Grüneisen parameters are weighted by heat capacity. Those, the thermal pressures and any compliances are at the volume of 0 K with zero-point motion, and the mean coefficient is the thermal pressure over three times the modulus there."], "structure": {"cell": {"a": 4.979, "c": 6.776}, "sites": [["Nb", "3c", 0.5, 0, 0], ["Ge", "6i", 0.1633, 0.3266, 0]], "relaxed_in": "r²SCAN", "starting_structure": "a calculated one from the Materials Project"}, "values": {"mean_linear_expansion_at_300_K_1e-6_per_K": 9.8, "expansion_by_axis_at_300_K_1e-6_per_K": {"a": 10.2, "b": 10.2, "c": 8.8}, "thermal_pressure_by_axis_at_300_K_MPa_per_K": {"a": 4.2, "b": 4.2, "c": 4.9}, "compliances_at_0_K_per_TPa": {"S11 + S12": 3.06, "S13": -0.57, "S33": 2.78}, "mean_linear_expansion_by_temperature_1e-6_per_K": {"100 K": 6.2, "200 K": 9.0, "300 K": 9.8, "400 K": 10.0, "500 K": 10.2, "700 K": 10.3, "1000 K": 10.4, "1300 K": 10.5}, "mean_linear_expansion_from_300_to_1000_K_1e-6_per_K": 10.2, "fully_quasi_harmonic_expansion_at_300_K_1e-6_per_K": 10.3, "mean_gruneisen_parameter_at_300_K": 1.82, "mean_frequency_by_third_of_the_modes_cm-1": {"lowest": 129, "middle": 176, "highest": 231}, "gruneisen_parameter_by_third_of_the_modes": {"lowest": 1.8, "middle": 1.8, "highest": 1.9}, "part_of_mean_expansion_by_third_of_the_modes_1e-6_per_K": {"lowest": 3.4, "middle": 3.2, "highest": 3.2}, "thermal_pressure_at_300_K_MPa_per_K": 4.4, "zero_point_swelling_percent_of_volume": 0.4, "volume_at_300_K_Å3_per_atom": 16.33, "density_at_300_K_g_per_cm3": 8.07, "static_bulk_modulus_GPa": 153, "bulk_modulus_at_0_K_GPa": 151, "bulk_modulus_at_300_K_GPa": 147, "heat_capacity_at_constant_pressure_at_300_K_J_per_K_mol_atoms": 24.1, "specific_heat_at_300_K_J_per_g_K": 0.303, "electrons_part_of_heat_capacity_J_per_K_mol_atoms": 0.3, "calculated_wavevectors": [{"at": "L", "modes_as_cm-1_and_gruneisen_parameter": [[111, 1.8], [119, 2.1], [123, 2.1], [128, 1.5], [134, 2.0], [136, 1.9], [137, 1.6], [138, 1.9], [138, 1.7], [150, 1.9], [155, 1.8], [164, 1.7], [175, 1.53], [175, 1.95], [183, 1.47], [186, 2.03], [187, 2.09], [207, 1.65], [207, 1.98], [209, 1.75], [209, 1.98], [229, 1.9], [237, 1.72], [237, 1.99], [239, 1.88], [256, 1.84], [259, 1.75]]}]}, "measured": ["Measured: density 8.2 g/cm³ (CrSi2 type, x-ray density).", "Measured: density 8.295 g/cm³ (CrSi2 type, X-ray density)."], "ground_state": {"method": "r²SCAN", "program": "dft", "energy_above_hull_meV_per_atom": 0, "magnetic_order": "none"}, "notes_on_the_results": {"notes": ["The wavevectors were chosen by the learned potentials PET-OMAD and PET-MAD, which give 10.2 and 12.5 × 10⁻⁶/K for the mean coefficient at 300 K, on structures that the potentials relaxed and DFT didn't. In our tests such a set typically missed a denser one's mean coefficient by 1%, and one time in ten by 4%, and an axis by three times as much.", "No mode at these wavevectors has a negative Grüneisen parameter.", "In DFT the crystal has no imaginary mode at the wavevectors that were calculated for these numbers, near the volume that zero-point motion gives it. The electrons are smeared by 0.25 eV, which can hide an instability that comes from states near the Fermi level. The crystal is stable throughout the zone in the learned potentials PET-OMAD, PET-MAD and PET-OMat, on structures that the potentials relaxed and DFT didn't.", "A separate calculation of its harmonic spectrum, by frozen waves, found no imaginary mode at its own wavevectors."]}, "run_times": {"this_property": ["The learned potential PET-OMAD, relaxation, and quasi-harmonic phonons in supercells (9-atom unit cell): 1.9 min on 4 vCPUs (Intel Xeon).", "The learned potential PET-MAD, relaxation, and quasi-harmonic phonons in supercells (9-atom unit cell): 3.0 min on 4 vCPUs (Intel Xeon).", "The learned potential PET-OMat, relaxation, and quasi-harmonic phonons in supercells (9-atom unit cell): 1.9 min on 4 vCPUs (Intel Xeon).", "r²SCAN single point, 12 runs (9 atoms, 567 k-points): 19 to 27 s each on 4 vCPUs (AMD EPYC), summing to 4.5 min.", "r²SCAN single point, 32 runs (18 atoms, 96 k-points): 14 to 25 s each on 16 vCPUs (AMD EPYC), summing to 10 min.", "Together these used 3.5 vCPU-hours."]}}